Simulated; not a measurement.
{"formula": "ScCu6Al6", "space_group": "Immm", "property": "orbital make-up of the electronic states", "method": {"name": "r²SCAN, with Löwdin's projections of the states", "program": "our DFT code", "known_error": "In our tests on 61 crystals, our DFT code and VASP agreed within 0.05 eV on a centre and 1 point on a share nine times in ten, but another choice of orbitals often changes a share by 10 to 60% of itself, and typically moves a centre by 0.1 eV, or by 0.3 for an early metal's d and 0.7 for a metal's p."}, "notes": ["Our DFT code projects the states on free atoms' orbitals, made orthogonal by Löwdin's method, and our own script averages over energy, so counts and shares are approximate.", "A shell's centre is the mean energy of the middle 80% of its filled states, over all its element's atoms, and its marks are the means around their 10% and 90% points. Its count includes its share of the bonds, so a formally empty shell has one too.", "Energies are from the Fermi level, and states are counted down to −12 eV, or −17 for Sc 3d and Al 3p. A shell may have gaps between its marks, so its centre is a mean and needn't be a level. Weight in a distant band can pull a mark far out, and the centre too.", "Densities of states are of both spins, and are converged to about 5%, except beside narrow peaks and in dips. Those at the Fermi level are averaged over about 0.1 eV, so beside a steep edge they take in its tail.", "The rest of the states lies in shells that aren't named, such as most elements' outer s, or in no orbital, as between the atoms. Most metals' empty p shells aren't projected on, so their neighbours' counts and shares take in part of that weight.", "The d shell of Sc is wide enough to take in part of the neighbours' states, so its weight in the filled states and at the Fermi level can be too high."], "values": {"filled_shells": {"Sc 3d": {"electrons_per_atom": 2.1, "centre_eV": -1.9, "lower_mark_eV": -5.6, "upper_mark_eV": -0.3}, "Cu 3d": {"electrons_per_atom": 9.7, "centre_eV": -3.86, "lower_mark_eV": -5.1, "upper_mark_eV": -2.6}, "Al 3p": {"electrons_per_atom": 2.5, "centre_eV": -3.92, "lower_mark_eV": -8.1, "upper_mark_eV": -0.8}}, "states_at_the_fermi_level_per_eV_per_atom": 0.24, "mean_states_per_eV_per_atom_in_ranges_from_the_fermi_level": {"−1.5 to 0 eV": 0.36, "−0.3 to 0 eV": 0.25, "0 to 0.3 eV": 0.26, "0 to 1.5 eV": 0.27}, "shares_at_the_fermi_level_percent": {"Al 3p": 43, "Sc 3d": 21, "Cu 3d": 14, "the rest": 21}, "states_at_the_fermi_level_per_eV_per_atom_of_its_element": {"Sc 3d": 0.66, "Cu 3d": 0.074, "Al 3p": 0.23}}, "structure": {"cell": {"a": 4.97, "b": 8.445, "c": 8.576}, "sites": [["Sc", "2a", 0, 0, 0], ["Cu", "4h", 0, 0.2684, 0.5], ["Cu", "8k", 0.25, 0.25, 0.25], ["Al", "4g", 0, 0.3433, 0], ["Al", "4i", 0, 0, 0.3457], ["Al", "4j", 0.5, 0, 0.1926]], "relaxed_in": "r²SCAN", "starting_structure": "a calculated one from the Alexandria database"}, "ground_state": {"method": "r²SCAN", "program": "our DFT code", "energy_above_hull_meV_per_atom": 0, "magnetic_order": "none"}, "notes_on_the_results": {"notes": ["Within 1.5 eV of the Fermi level the density of states, per eV and atom and averaged over about 0.1 eV, is highest (0.44) at the lower end of that range. Within 1.5 eV of the Fermi level it is lowest (0.24) at the Fermi level."]}, "run_times": {"this_property": ["Our DFT code, r²SCAN single point with density of states (13 atoms, 8×8×8 k-mesh, 15×15×15 k-mesh for the density of states): 45 s on 16 vCPUs (AMD EPYC)."]}}